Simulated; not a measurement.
{"formula": "Ta", "space_group": "Im-3m", "property": "relaxed structure and ground state", "method": {"name": "vdW-DF3-opt2", "program": "VASP 6.6.1", "in_general": "The crystal is relaxed with density functional theory in VASP, a plane-wave PAW code, using vdW-DF3-opt2, a nonlocal van der Waals functional, with spin. DFT starts from a learned potential's guess (PET-MAD or PET-OMat) where that lies near the starting structure, and from the starting structure too where the guess goes far. A few collinear magnetic orders are tried wherever a moment survives, and the relaxation keeps the starting symmetry unless such an order lowers it. All this is at 0 K, for perfectly ordered crystals, without zero-point energy, spin–orbit coupling or a Hubbard U. VASP gives the energies, forces and stresses, and our own optimiser moves the atoms and the cell, with the stress corrected for the finite cutoff."}, "values": {"volume_Å3_per_atom": 17.87, "density_g_per_cm3": 16.82, "formation_energy_eV_per_atom": 0.0, "band_gap_eV": 0.0, "magnetic_order": "none"}, "structure": {"cell": {"a": 3.294}, "sites": [["Ta", "2a", 0, 0, 0]], "relaxed_in": "vdW-DF3-opt2", "starting_structure": "a measured one from the Crystallography Open Database", "before_relaxation": {"space_group": "Im-3m", "cell": {"a": 3.303}, "sites": [["Ta", "2a", 0, 0, 0]]}}, "measured": ["Measured at an unlisted temperature: a = 3.303 Å (Mueller, Scripta Metallurgica, 1977; COD 1541266). The relaxed volume is 0.8% smaller."], "notes_on_the_results": {"notes": ["Relaxed Ta: space group Im-3m, 1 atom in the primitive cell, 17.87 Å³ per atom, 16.82 g/cm³", "Neighbours: Ta has 14 Ta (8 at 2.85 and 6 at 3.29 Å).", "Formation energy: 0.000 eV per atom, from bcc Ta (space group Im-3m).", "Magnetism: no moments. No lower state came from starting with parallel or opposed spins.", "Band gap (vdW-DF3-opt2): none, so it is a metal. The density of states at the Fermi level, averaged over about 0.1 eV, is 1.32 per eV per atom."]}, "run_times": {"this_calculation": ["VASP, vdW-DF3-opt2 single point, 6 runs (light settings): from 8 s (1 atom, 13×13×13 k-mesh) to 30 s (2 atoms, 1,024 k-points, spin-polarised) on 16 vCPUs (AMD EPYC), summing to 88 s.", "The learned potential PET-OMat, finite-difference Hessian to precondition DFT's relaxation, 2 runs (1 atom): 10 s each on 4 vCPUs (AMD EPYC).", "VASP, vdW-DF3-opt2 relaxation, 2 runs (1 atom, 3 steps): 28 s (14×14×14 k-mesh) and 45 s (19×19×19 k-mesh) on 16 vCPUs.", "VASP, vdW-DF3-opt2 single point with band energies (1 atom, 14×14×14 k-mesh, bands at 198 k-points): 18 s on 16 vCPUs (AMD EPYC).", "Together these used 49 vCPU-minutes."]}}